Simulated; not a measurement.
{"material": "amorphous Hf₀.₈Mg₀.₂O₁.₈ on 4H-SiC", "family": "amorphous insulators on GaN and silicon carbide", "design": {"channel": "4H-SiC", "host": "Hf", "guest": "Mg", "share": 0.2, "nitrogen": 0}, "what": "one periodic stack of amorphous Hf₀.₈Mg₀.₂O₁.₈ and 4H-SiC(0001), with two interfaces", "formula": "Hf28Mg7C120H24O75Si120", "method": "Quenched from the melt with the learned potential PET-MAD, and partly relaxed in r²SCAN with the channel's inner planes held. The barriers use this stack's line-up, HSE06 edges for the channel, and dielectric-dependent PBE0 edges for the vibrating glass. The channel is two mirrored halves, whose backs are capped with hydrogen and face each other across a gap.", "check_against_measurements": {"summary": "Barriers for holes were compared with 18 photoemission values from three groups, mostly of simple oxides on GaN. A change of insulator within one group's values was 0.63 eV off, against 1.03 eV for predicting no change, but among the metal oxides alone it was hardly better than predicting no change. Barriers for electrons failed the same check (1.6 eV off, no better than no change), and oxynitrides, the interface's own dipole and the other properties are unchecked.", "properties": {"barrier for holes": {"bar": "missed, with an error in a change of 0.63 eV, where 0.5 was allowed and predicting no change gives 1.03", "least_change_taken_as_resolved": "0.65 eV"}}, "failed": {"barrier for electrons": "an error in a change of 1.63 eV, against a bar of 0.50 and 1.60 for predicting no change"}}, "known_limit": "Against 12 measured cases on GaN and SiC, ten of this method's conduction edges were within about 0.8 eV, as often high as low. MgO's was about 3 eV too low, and that of an oxide of Al and Ti 1.5 eV too high. So a change in the barrier for electrons between insulators was no better than predicting none.", "caveats": ["By our own rule, a cell is partly crystallised if its cations' strongest Bragg peak is over half a perfect crystal's. Glassy ones have 0.15 to 0.4 of it, and some lie between.", "The hybrid's gaps of these glasses can miss those of real films by about 2 eV either way. Silica's is 9.9 eV against a measured 8.9 (Afanas'ev and Stesmans, 2000), and MgO's barriers on GaN are 2.3 eV for holes and 0.1 for electrons, against a measured 1.2 and 2.8 (Supardan and colleagues, 2019)."], "against_photoemission": "This very pair wasn't compared. In the check's HfO₂ on 4H-SiC, the insulator's conduction edge over the channel's valence edge is 0.23 eV above one group's measured value, and the barrier for holes is 0.57 eV above one group's measured value. This design may miss by another amount.", "quench_ps": 13.8, "partly_crystallised": false, "strongest_bragg_peak_of_the_cations": 0.273, "barriers_ev": {"electrons": 0.859, "holes": 2.192}, "r2scan_gap_at_one_k_point_ev": 3.066, "largest_force_left_ev_angstrom": 0.067, "structure_from_learned_potential": {"lattice_angstrom": [[9.228, 5.328, 0.0], [-9.228, 5.328, 0.0], [0.0, 0.0, 43.596]], "sites_fractional": [["Si", 0.0067, 0.5038, 0.6279], ["Si", 0.1727, 0.8345, 0.6275], ["Si", 0.0049, 0.006, 0.6281], ["Si", 0.1706, 0.3406, 0.628], ["Si", 0.3406, 0.6729, 0.6293], ["Si", 0.3332, 0.1674, 0.629], ["Si", 0.5034, 0.503, 0.6287], ["Si", 0.6715, 0.8374, 0.6293], ["Si", 0.5039, 0.0034, 0.6288], ["Si", 0.6703, 0.3345, 0.63], ["Si", 0.8402, 0.6698, 0.6295], ["Si", 0.8369, 0.1724, 0.6288], ["C", 0.1728, 0.6689, 0.6136], ["C", 0.3371, 0.0028, 0.6142], ["C", 0.1696, 0.1715, 0.6141], ["C", 0.3384, 0.5056, 0.614], ["C", 0.506, 0.8376, 0.6145], ["C", 0.5026, 0.3345, 0.6155], ["C", 0.6727, 0.6709, 0.6152], ["C", 0.8365, 0.0037, 0.6149], ["C", 0.6697, 0.169, 0.6145], ["C", 0.8369, 0.5018, 0.6149], ["C", 0.0052, 0.8378, 0.6147], ["C", 0.0018, 0.336, 0.6138], ["Si", 0.1678, 0.6668, 0.5706], ["Si", 0.334, 0.0005, 0.5709], ["Si", 0.1672, 0.1675, 0.5708], ["Si", 0.3341, 0.5012, 0.5709], ["Si", 0.501, 0.8339, 0.571], ["Si", 0.5004, 0.3333, 0.5715], ["Si", 0.6677, 0.6676, 0.5713], ["Si", 0.8334, 0.0005, 0.571], ["Si", 0.6671, 0.1671, 0.5711], ["Si", 0.8336, 0.5, 0.5712], ["Si", 0.0007, 0.834, 0.571], ["Si", 0.9999, 0.3337, 0.5707], ["C", 0.1667, 0.5, 0.5565], ["C", 0.3333, 0.8333, 0.5565], ["C", 0.1667, 1.0, 0.5565], ["C", 0.3333, 0.3333, 0.5565], ["C", 0.5, 0.6667, 0.5565], ["C", 0.5, 0.1667, 0.5565], ["C", 0.6667, 0.5, 0.5565], ["C", 0.8333, 0.8333, 0.5565], ["C", 0.6667, 1.0, 0.5565], ["C", 0.8333, 0.3333, 0.5565], ["C", 0.0, 0.6667, 0.5565], ["C", 0.0, 0.1667, 0.5565], ["Si", 0.1667, 0.5, 0.5131], ["Si", 0.3333, 0.8333, 0.5131], ["Si", 0.1667, 1.0, 0.5131], ["Si", 0.3333, 0.3333, 0.5131], ["Si", 0.5, 0.6667, 0.5131], ["Si", 0.5, 0.1667, 0.5131], ["Si", 0.6667, 0.5, 0.5131], ["Si", 0.8333, 0.8333, 0.5131], ["Si", 0.6667, 1.0, 0.5131], ["Si", 0.8333, 0.3333, 0.5131], ["Si", 0.0, 0.6667, 0.5131], ["Si", 0.0, 0.1667, 0.5131], ["C", 0.1667, 0.6667, 0.4986], ["C", 0.3333, 0.0, 0.4986], ["C", 0.1667, 0.1667, 0.4986], ["C", 0.3333, 0.5, 0.4986], ["C", 0.5, 0.8333, 0.4986], ["C", 0.5, 0.3333, 0.4986], ["C", 0.6667, 0.6667, 0.4986], ["C", 0.8333, 0.0, 0.4986], ["C", 0.6667, 0.1667, 0.4986], ["C", 0.8333, 0.5, 0.4986], ["C", 0.0, 0.8333, 0.4986], ["C", 0.0, 0.3333, 0.4986], ["Si", 0.1667, 0.6667, 0.4553], ["Si", 0.3333, 0.0, 0.4553], ["Si", 0.1667, 0.1667, 0.4553], ["Si", 0.3333, 0.5, 0.4553], ["Si", 0.5, 0.8333, 0.4553], ["Si", 0.5, 0.3333, 0.4553], ["Si", 0.6667, 0.6667, 0.4553], ["Si", 0.8333, 0.0, 0.4553], ["Si", 0.6667, 0.1667, 0.4553], ["Si", 0.8333, 0.5, 0.4553], ["Si", 0.0, 0.8333, 0.4553], ["Si", 0.0, 0.3333, 0.4553], ["C", 1.0, 0.5, 0.441], ["C", 0.1667, 0.8333, 0.441], ["C", 0.0, 0.0, 0.441], ["C", 0.1667, 0.3333, 0.441], ["C", 0.3333, 0.6667, 0.441], ["C", 0.3333, 0.1667, 0.441], ["C", 0.5, 0.5, 0.441], ["C", 0.6667, 0.8333, 0.441], ["C", 0.5, 1.0, 0.441], ["C", 0.6667, 0.3333, 0.441], ["C", 0.8333, 0.6667, 0.441], ["C", 0.8333, 0.1667, 0.441], ["Si", 1.0, 0.5, 0.3976], ["Si", 0.1667, 0.8333, 0.3976], ["Si", 0.0, 0.0, 0.3976], ["Si", 0.1667, 0.3333, 0.3976], ["Si", 0.3333, 0.6667, 0.3976], ["Si", 0.3333, 0.1667, 0.3976], ["Si", 0.5, 0.5, 0.3976], ["Si", 0.6667, 0.8333, 0.3976], ["Si", 0.5, 1.0, 0.3976], ["Si", 0.6667, 0.3333, 0.3976], ["Si", 0.8333, 0.6667, 0.3976], ["Si", 0.8333, 0.1667, 0.3976], ["C", 0.1667, 0.6667, 0.3831], ["C", 0.3333, 0.0, 0.3831], ["C", 0.1667, 0.1667, 0.3831], ["C", 0.3333, 0.5, 0.3831], ["C", 0.5, 0.8333, 0.3831], ["C", 0.5, 0.3333, 0.3831], ["C", 0.6667, 0.6667, 0.3831], ["C", 0.8333, 0.0, 0.3831], ["C", 0.6667, 0.1667, 0.3831], ["C", 0.8333, 0.5, 0.3831], ["C", 0.0, 0.8333, 0.3831], ["C", 0.0, 0.3333, 0.3831], ["H", 0.1667, 0.6667, 0.3586], ["H", 0.3333, 0.0, 0.3586], ["H", 0.1667, 0.1667, 0.3586], ["H", 0.3333, 0.5, 0.3586], ["H", 0.5, 0.8333, 0.3586], ["H", 0.5, 0.3333, 0.3586], ["H", 0.6667, 0.6667, 0.3586], ["H", 0.8333, 0.0, 0.3586], ["H", 0.6667, 0.1667, 0.3586], ["H", 0.8333, 0.5, 0.3586], ["H", 0.0, 0.8333, 0.3586], ["H", 0.0, 0.3333, 0.3586], ["Si", 0.001, 0.5005, 0.0003], ["Si", 0.1629, 0.8344, 0.9976], ["Si", 0.0015, 0.0019, 0.9992], ["Si", 0.166, 0.3311, 0.0008], ["Si", 0.3347, 0.6621, 0.9979], ["Si", 0.3305, 0.1692, 0.9998], ["Si", 0.5001, 0.4975, 0.0002], ["Si", 0.6683, 0.8386, 0.0012], ["Si", 0.495, 0.0005, 0.0009], ["Si", 0.6667, 0.3322, 0.0001], ["Si", 0.8326, 0.6648, 0.9998], ["Si", 0.8296, 0.1669, 0.0001], ["C", 0.1698, 0.6691, 0.0124], ["C", 0.328, 0.0001, 0.0136], ["C", 0.1646, 0.1658, 0.0149], ["C", 0.3336, 0.4981, 0.0143], ["C", 0.4973, 0.8317, 0.014], ["C", 0.4997, 0.3326, 0.0145], ["C", 0.6663, 0.6676, 0.0136], ["C", 0.8356, 0.0023, 0.0142], ["C", 0.6639, 0.1657, 0.0153], ["C", 0.834, 0.5002, 0.0144], ["C", 0.9977, 0.8331, 0.0138], ["C", 0.9994, 0.3331, 0.0142], ["Si", 0.1678, 0.6677, 0.0569], ["Si", 0.3319, 0.9999, 0.0573], ["Si", 0.1661, 0.1663, 0.0579], ["Si", 0.3334, 0.4999, 0.0577], ["Si", 0.499, 0.8326, 0.0576], ["Si", 0.4998, 0.333, 0.0577], ["Si", 0.6667, 0.6668, 0.0576], ["Si", 0.8341, 0.0005, 0.0577], ["Si", 0.6662, 0.1667, 0.058], ["Si", 0.8336, 0.5001, 0.0577], ["Si", 0.9997, 0.8334, 0.0573], ["Si", 0.9997, 0.3332, 0.0577], ["C", 0.1667, 0.5, 0.0721], ["C", 0.3333, 0.8333, 0.0721], ["C", 0.1667, 1.0, 0.0721], ["C", 0.3333, 0.3333, 0.0721], ["C", 0.5, 0.6667, 0.0721], ["C", 0.5, 0.1667, 0.0721], ["C", 0.6667, 0.5, 0.0721], ["C", 0.8333, 0.8333, 0.0721], ["C", 0.6667, 1.0, 0.0721], ["C", 0.8333, 0.3333, 0.0721], ["C", 0.0, 0.6667, 0.0721], ["C", 0.0, 0.1667, 0.0721], ["Si", 0.1667, 0.5, 0.1155], ["Si", 0.3333, 0.8333, 0.1155], ["Si", 0.1667, 1.0, 0.1155], ["Si", 0.3333, 0.3333, 0.1155], ["Si", 0.5, 0.6667, 0.1155], ["Si", 0.5, 0.1667, 0.1155], ["Si", 0.6667, 0.5, 0.1155], ["Si", 0.8333, 0.8333, 0.1155], ["Si", 0.6667, 1.0, 0.1155], ["Si", 0.8333, 0.3333, 0.1155], ["Si", 0.0, 0.6667, 0.1155], ["Si", 0.0, 0.1667, 0.1155], ["C", 0.1667, 0.6667, 0.13], ["C", 0.3333, 0.0, 0.13], ["C", 0.1667, 0.1667, 0.13], ["C", 0.3333, 0.5, 0.13], ["C", 0.5, 0.8333, 0.13], ["C", 0.5, 0.3333, 0.13], ["C", 0.6667, 0.6667, 0.13], ["C", 0.8333, 0.0, 0.13], ["C", 0.6667, 0.1667, 0.13], ["C", 0.8333, 0.5, 0.13], ["C", 0.0, 0.8333, 0.13], ["C", 0.0, 0.3333, 0.13], ["Si", 0.1667, 0.6667, 0.1733], ["Si", 0.3333, 0.0, 0.1733], ["Si", 0.1667, 0.1667, 0.1733], ["Si", 0.3333, 0.5, 0.1733], ["Si", 0.5, 0.8333, 0.1733], ["Si", 0.5, 0.3333, 0.1733], ["Si", 0.6667, 0.6667, 0.1733], ["Si", 0.8333, 0.0, 0.1733], ["Si", 0.6667, 0.1667, 0.1733], ["Si", 0.8333, 0.5, 0.1733], ["Si", 0.0, 0.8333, 0.1733], ["Si", 0.0, 0.3333, 0.1733], ["C", 1.0, 0.5, 0.1876], ["C", 0.1667, 0.8333, 0.1876], ["C", 0.0, 0.0, 0.1876], ["C", 0.1667, 0.3333, 0.1876], ["C", 0.3333, 0.6667, 0.1876], ["C", 0.3333, 0.1667, 0.1876], ["C", 0.5, 0.5, 0.1876], ["C", 0.6667, 0.8333, 0.1876], ["C", 0.5, 1.0, 0.1876], ["C", 0.6667, 0.3333, 0.1876], ["C", 0.8333, 0.6667, 0.1876], ["C", 0.8333, 0.1667, 0.1876], ["Si", 1.0, 0.5, 0.231], ["Si", 0.1667, 0.8333, 0.231], ["Si", 0.0, 0.0, 0.231], ["Si", 0.1667, 0.3333, 0.231], ["Si", 0.3333, 0.6667, 0.231], ["Si", 0.3333, 0.1667, 0.231], ["Si", 0.5, 0.5, 0.231], ["Si", 0.6667, 0.8333, 0.231], ["Si", 0.5, 1.0, 0.231], ["Si", 0.6667, 0.3333, 0.231], ["Si", 0.8333, 0.6667, 0.231], ["Si", 0.8333, 0.1667, 0.231], ["C", 0.1667, 0.6667, 0.2455], ["C", 0.3333, 0.0, 0.2455], ["C", 0.1667, 0.1667, 0.2455], ["C", 0.3333, 0.5, 0.2455], ["C", 0.5, 0.8333, 0.2455], ["C", 0.5, 0.3333, 0.2455], ["C", 0.6667, 0.6667, 0.2455], ["C", 0.8333, 0.0, 0.2455], ["C", 0.6667, 0.1667, 0.2455], ["C", 0.8333, 0.5, 0.2455], ["C", 0.0, 0.8333, 0.2455], ["C", 0.0, 0.3333, 0.2455], ["H", 0.1667, 0.6667, 0.27], ["H", 0.3333, 0.0, 0.27], ["H", 0.1667, 0.1667, 0.27], ["H", 0.3333, 0.5, 0.27], ["H", 0.5, 0.8333, 0.27], ["H", 0.5, 0.3333, 0.27], ["H", 0.6667, 0.6667, 0.27], ["H", 0.8333, 0.0, 0.27], ["H", 0.6667, 0.1667, 0.27], ["H", 0.8333, 0.5, 0.27], ["H", 0.0, 0.8333, 0.27], ["H", 0.0, 0.3333, 0.27], ["O", 0.8162, 0.07, 0.9061], ["O", 0.2842, 0.6972, 0.8448], ["Hf", 0.5022, 0.6507, 0.6957], ["O", 0.3546, 0.1964, 0.9043], ["Mg", 0.9813, 0.4997, 0.7622], ["O", 0.6346, 0.1624, 0.9047], ["O", 0.3257, 0.1879, 0.9625], ["O", 0.6459, 0.3605, 0.7352], ["O", 0.4495, 0.8176, 0.7913], ["O", 0.6563, 0.4343, 0.9053], ["Mg", 0.1242, 0.8432, 0.7573], ["Hf", 0.3161, 0.6523, 0.7578], ["O", 0.6232, 0.8853, 0.8525], ["O", 0.0313, 0.9875, 0.9017], ["Hf", 0.8495, 0.2477, 0.882], ["O", 0.9093, 0.1264, 0.8502], ["O", 0.9466, 0.4242, 0.908], ["Mg", 0.5907, 0.9896, 0.7579], ["O", 0.5071, 0.5173, 0.6657], ["Hf", 0.2935, 0.8535, 0.8138], ["O", 0.015, 0.0073, 0.9608], ["O", 0.3149, 0.9865, 0.7781], ["Hf", 0.8957, 0.9649, 0.7711], ["O", 0.6004, 0.1634, 0.7899], ["O", 0.3249, 0.5067, 0.7191], ["O", 0.3103, 0.1512, 0.6662], ["Hf", 0.3572, 0.8856, 0.6993], ["O", 0.1298, 0.4473, 0.7546], ["O", 0.5204, 0.3552, 0.8487], ["Hf", 0.663, 0.5676, 0.8732], ["O", 0.5258, 0.6109, 0.8396], ["Hf", 0.0188, 0.2823, 0.8187], ["Hf", 0.4146, 0.4158, 0.8158], ["O", 0.3866, 0.5215, 0.778], ["Hf", 0.8428, 0.9398, 0.8777], ["O", 0.0043, 0.4982, 0.9626], ["O", 0.1413, 0.8352, 0.9601], ["O", 0.8147, 0.7814, 0.8488], ["Hf", 0.5463, 0.6741, 0.9357], ["O", 0.1786, 0.8218, 0.6652], ["Hf", 0.1703, 0.1695, 0.9285], ["O", 0.0231, 0.5141, 0.6658], ["Hf", 0.0812, 0.6111, 0.8706], ["O", 0.4744, 0.562, 0.8963], ["O", 0.5081, 0.499, 0.9619], ["Hf", 0.1127, 0.4321, 0.7014], ["O", 0.913, 0.4086, 0.7172], ["O", 0.746, 0.0862, 0.7245], ["O", 0.3218, 0.2243, 0.7303], ["Hf", 0.7038, 0.2493, 0.7065], ["O", 0.1665, 0.327, 0.9628], ["O", 0.7488, 0.7519, 0.9079], ["O", 0.3155, 0.2419, 0.7874], ["Mg", 0.6148, 0.7801, 0.8099], ["Hf", 0.6448, 0.0236, 0.9357], ["Hf", 0.4977, 0.1869, 0.8748], ["O", 0.643, 0.6595, 0.7254], ["O", 0.3407, 0.6357, 0.9598], ["Hf", 0.4418, 0.7097, 0.8713], ["O", 0.4909, 0.0008, 0.9637], ["O", 0.8378, 0.1737, 0.6671], ["O", 0.675, 0.3244, 0.6672], ["Mg", 0.8268, 0.4752, 0.9355], ["O", 0.1682, 0.3561, 0.6646], ["O", 0.5227, 0.8276, 0.9115], ["Hf", 0.0094, 0.668, 0.6943], ["O", 0.084, 0.2288, 0.7158], ["Mg", 0.507, 0.3242, 0.9388], ["O", 0.6685, 0.3384, 0.963], ["Hf", 0.8348, 0.0158, 0.6945], ["O", 0.8115, 0.1573, 0.9631], ["O", 0.8629, 0.6731, 0.6667], ["O", 0.7496, 0.7357, 0.7854], ["O", 0.8945, 0.342, 0.7951], ["Hf", 0.7318, 0.366, 0.8119], ["O", 0.7327, 0.9819, 0.7902], ["O", 0.9904, 0.6872, 0.902], ["O", 0.6775, 0.8448, 0.6688], ["Hf", 0.2259, 0.319, 0.7553], ["O", 0.8342, 0.6594, 0.9615], ["Hf", 0.9799, 0.8147, 0.9327], ["O", 0.6666, 0.8504, 0.9631], ["O", 0.4187, 0.017, 0.8455], ["O", 0.8049, 0.5354, 0.8456], ["O", 0.7023, 0.2286, 0.8491], ["O", 0.0395, 0.1758, 0.7806], ["Mg", 0.6303, 0.0432, 0.8244], ["O", 0.0945, 0.7654, 0.8378], ["O", 0.222, 0.3714, 0.8297], ["O", 0.2349, 0.6163, 0.8992], ["Hf", 0.9091, 0.7239, 0.8167], ["O", 0.0259, 0.8984, 0.7889], ["O", 0.4985, 0.0006, 0.6664], ["Hf", 0.4548, 0.1924, 0.7631], ["O", 0.4932, 0.0758, 0.7262], ["O", 0.0022, 0.0159, 0.6664], ["Hf", 0.1373, 0.4673, 0.9325], ["O", 0.9265, 0.6691, 0.7352], ["O", 0.9978, 0.413, 0.8519], ["Hf", 0.7187, 0.5689, 0.753], ["O", 0.1833, 0.9188, 0.7156], ["O", 0.8608, 0.5582, 0.7873], ["O", 0.1882, 0.666, 0.7156], ["O", 0.4661, 0.8065, 0.7265], ["O", 0.9333, 0.9558, 0.7266], ["O", 0.5862, 0.4125, 0.788], ["Hf", 0.1712, 0.0946, 0.7001], ["O", 0.1162, 0.2991, 0.9072], ["O", 0.3591, 0.6916, 0.6671], ["O", 0.168, 0.6974, 0.7782]]}, "structure_after_r2scan": {"lattice_angstrom": [[9.228, 5.328, 0.0], [-9.228, 5.328, 0.0], [0.0, 0.0, 43.596]], "sites_fractional": [["Si", 0.003, 0.5024, 0.6281], ["Si", 0.1707, 0.8335, 0.6269], ["Si", 0.0022, 0.004, 0.6278], ["Si", 0.1682, 0.3396, 0.628], ["Si", 0.3381, 0.672, 0.6291], ["Si", 0.3307, 0.1657, 0.629], ["Si", 0.5007, 0.5012, 0.6286], ["Si", 0.6688, 0.8354, 0.6296], ["Si", 0.502, 0.0026, 0.6289], ["Si", 0.6678, 0.3332, 0.6299], ["Si", 0.8372, 0.6685, 0.629], ["Si", 0.8348, 0.1709, 0.6288], ["C", 0.1698, 0.6672, 0.6136], ["C", 0.3357, 0.0019, 0.6141], ["C", 0.1676, 0.1706, 0.6142], ["C", 0.3362, 0.5044, 0.6141], ["C", 0.504, 0.8369, 0.6146], ["C", 0.5002, 0.3331, 0.6155], ["C", 0.6699, 0.6693, 0.6152], ["C", 0.834, 0.0021, 0.6149], ["C", 0.6678, 0.168, 0.6146], ["C", 0.8342, 0.5006, 0.6148], ["C", 0.0032, 0.8366, 0.6144], ["C", 0.9997, 0.3352, 0.6139], ["Si", 0.1674, 0.6663, 0.5706], ["Si", 0.334, 0.0005, 0.5709], ["Si", 0.1669, 0.1674, 0.5709], ["Si", 0.3337, 0.501, 0.571], ["Si", 0.5009, 0.8338, 0.5711], ["Si", 0.4999, 0.333, 0.5715], ["Si", 0.6673, 0.6673, 0.5713], ["Si", 0.8329, 0.0001, 0.5711], ["Si", 0.6668, 0.1668, 0.5711], ["Si", 0.8331, 0.4997, 0.5712], ["Si", 0.0005, 0.8339, 0.5709], ["Si", 0.9995, 0.3335, 0.5708], ["C", 0.1667, 0.5, 0.5565], ["C", 0.3333, 0.8333, 0.5565], ["C", 0.1667, 1.0, 0.5565], ["C", 0.3333, 0.3333, 0.5565], ["C", 0.5, 0.6667, 0.5565], ["C", 0.5, 0.1667, 0.5565], ["C", 0.6667, 0.5, 0.5565], ["C", 0.8333, 0.8333, 0.5565], ["C", 0.6667, 1.0, 0.5565], ["C", 0.8333, 0.3333, 0.5565], ["C", 0.0, 0.6667, 0.5565], ["C", 0.0, 0.1667, 0.5565], ["Si", 0.1667, 0.5, 0.5131], ["Si", 0.3333, 0.8333, 0.5131], ["Si", 0.1667, 1.0, 0.5131], ["Si", 0.3333, 0.3333, 0.5131], ["Si", 0.5, 0.6667, 0.5131], ["Si", 0.5, 0.1667, 0.5131], ["Si", 0.6667, 0.5, 0.5131], ["Si", 0.8333, 0.8333, 0.5131], ["Si", 0.6667, 1.0, 0.5131], ["Si", 0.8333, 0.3333, 0.5131], ["Si", 0.0, 0.6667, 0.5131], ["Si", 0.0, 0.1667, 0.5131], ["C", 0.1667, 0.6667, 0.4986], ["C", 0.3333, 0.0, 0.4986], ["C", 0.1667, 0.1667, 0.4986], ["C", 0.3333, 0.5, 0.4986], ["C", 0.5, 0.8333, 0.4986], ["C", 0.5, 0.3333, 0.4986], ["C", 0.6667, 0.6667, 0.4986], ["C", 0.8333, 0.0, 0.4986], ["C", 0.6667, 0.1667, 0.4986], ["C", 0.8333, 0.5, 0.4986], ["C", 0.0, 0.8333, 0.4986], ["C", 0.0, 0.3333, 0.4986], ["Si", 0.1667, 0.6667, 0.4553], ["Si", 0.3333, 0.0, 0.4553], ["Si", 0.1667, 0.1667, 0.4553], ["Si", 0.3333, 0.5, 0.4553], ["Si", 0.5, 0.8333, 0.4553], ["Si", 0.5, 0.3333, 0.4553], ["Si", 0.6667, 0.6667, 0.4553], ["Si", 0.8333, 0.0, 0.4553], ["Si", 0.6667, 0.1667, 0.4553], ["Si", 0.8333, 0.5, 0.4553], ["Si", 0.0, 0.8333, 0.4553], ["Si", 0.0, 0.3333, 0.4553], ["C", 1.0, 0.5, 0.441], ["C", 0.1667, 0.8333, 0.441], ["C", 0.0, 0.0, 0.441], ["C", 0.1667, 0.3333, 0.441], ["C", 0.3333, 0.6667, 0.441], ["C", 0.3333, 0.1667, 0.441], ["C", 0.5, 0.5, 0.441], ["C", 0.6667, 0.8333, 0.441], ["C", 0.5, 1.0, 0.441], ["C", 0.6667, 0.3333, 0.441], ["C", 0.8333, 0.6667, 0.441], ["C", 0.8333, 0.1667, 0.441], ["Si", 1.0, 0.5, 0.3976], ["Si", 0.1667, 0.8333, 0.3976], ["Si", 0.0, 0.0, 0.3976], ["Si", 0.1667, 0.3333, 0.3976], ["Si", 0.3333, 0.6667, 0.3976], ["Si", 0.3333, 0.1667, 0.3976], ["Si", 0.5, 0.5, 0.3976], ["Si", 0.6667, 0.8333, 0.3976], ["Si", 0.5, 1.0, 0.3976], ["Si", 0.6667, 0.3333, 0.3976], ["Si", 0.8333, 0.6667, 0.3976], ["Si", 0.8333, 0.1667, 0.3976], ["C", 0.1667, 0.6667, 0.3831], ["C", 0.3333, 0.0, 0.3831], ["C", 0.1667, 0.1667, 0.3831], ["C", 0.3333, 0.5, 0.3831], ["C", 0.5, 0.8333, 0.3831], ["C", 0.5, 0.3333, 0.3831], ["C", 0.6667, 0.6667, 0.3831], ["C", 0.8333, 0.0, 0.3831], ["C", 0.6667, 0.1667, 0.3831], ["C", 0.8333, 0.5, 0.3831], ["C", 0.0, 0.8333, 0.3831], ["C", 0.0, 0.3333, 0.3831], ["H", 0.1667, 0.6667, 0.3586], ["H", 0.3333, 0.0, 0.3586], ["H", 0.1667, 0.1667, 0.3586], ["H", 0.3333, 0.5, 0.3586], ["H", 0.5, 0.8333, 0.3586], ["H", 0.5, 0.3333, 0.3586], ["H", 0.6667, 0.6667, 0.3586], ["H", 0.8333, 0.0, 0.3586], ["H", 0.6667, 0.1667, 0.3586], ["H", 0.8333, 0.5, 0.3586], ["H", 0.0, 0.8333, 0.3586], ["H", 0.0, 0.3333, 0.3586], ["Si", 0.9988, 0.4973, 0.0001], ["Si", 0.1625, 0.8314, 0.998], ["Si", 0.0001, 0.9986, 0.9995], ["Si", 0.1641, 0.328, 0.0009], ["Si", 0.3323, 0.6586, 0.9981], ["Si", 0.3294, 0.1667, 0.0001], ["Si", 0.4984, 0.4945, 0.0003], ["Si", 0.666, 0.8352, 0.0009], ["Si", 0.4936, 0.9979, 0.001], ["Si", 0.6654, 0.3297, 0.0001], ["Si", 0.831, 0.6621, 0.0], ["Si", 0.8271, 0.1631, 0.9997], ["C", 0.1678, 0.6659, 0.0125], ["C", 0.3272, 0.9979, 0.0138], ["C", 0.1633, 0.1633, 0.015], ["C", 0.3319, 0.4953, 0.0144], ["C", 0.4958, 0.8293, 0.0139], ["C", 0.4988, 0.3304, 0.0146], ["C", 0.6649, 0.6653, 0.0136], ["C", 0.8338, 0.9993, 0.014], ["C", 0.6628, 0.1635, 0.0151], ["C", 0.8326, 0.4977, 0.0144], ["C", 0.9968, 0.8304, 0.0139], ["C", 0.9972, 0.33, 0.014], ["Si", 0.1675, 0.667, 0.0569], ["Si", 0.3317, 0.9995, 0.0574], ["Si", 0.1659, 0.1658, 0.058], ["Si", 0.3331, 0.4993, 0.0577], ["Si", 0.4987, 0.8321, 0.0575], ["Si", 0.4996, 0.3326, 0.0577], ["Si", 0.6665, 0.6665, 0.0575], ["Si", 0.8338, 0.0, 0.0576], ["Si", 0.666, 0.1663, 0.0578], ["Si", 0.8333, 0.4996, 0.0577], ["Si", 0.9995, 0.8329, 0.0574], ["Si", 0.9991, 0.3325, 0.0575], ["C", 0.1667, 0.5, 0.0721], ["C", 0.3333, 0.8333, 0.0721], ["C", 0.1667, 1.0, 0.0721], ["C", 0.3333, 0.3333, 0.0721], ["C", 0.5, 0.6667, 0.0721], ["C", 0.5, 0.1667, 0.0721], ["C", 0.6667, 0.5, 0.0721], ["C", 0.8333, 0.8333, 0.0721], ["C", 0.6667, 1.0, 0.0721], ["C", 0.8333, 0.3333, 0.0721], ["C", 0.0, 0.6667, 0.0721], ["C", 0.0, 0.1667, 0.0721], ["Si", 0.1667, 0.5, 0.1155], ["Si", 0.3333, 0.8333, 0.1155], ["Si", 0.1667, 1.0, 0.1155], ["Si", 0.3333, 0.3333, 0.1155], ["Si", 0.5, 0.6667, 0.1155], ["Si", 0.5, 0.1667, 0.1155], ["Si", 0.6667, 0.5, 0.1155], ["Si", 0.8333, 0.8333, 0.1155], ["Si", 0.6667, 1.0, 0.1155], ["Si", 0.8333, 0.3333, 0.1155], ["Si", 0.0, 0.6667, 0.1155], ["Si", 0.0, 0.1667, 0.1155], ["C", 0.1667, 0.6667, 0.13], ["C", 0.3333, 0.0, 0.13], ["C", 0.1667, 0.1667, 0.13], ["C", 0.3333, 0.5, 0.13], ["C", 0.5, 0.8333, 0.13], ["C", 0.5, 0.3333, 0.13], ["C", 0.6667, 0.6667, 0.13], ["C", 0.8333, 0.0, 0.13], ["C", 0.6667, 0.1667, 0.13], ["C", 0.8333, 0.5, 0.13], ["C", 0.0, 0.8333, 0.13], ["C", 0.0, 0.3333, 0.13], ["Si", 0.1667, 0.6667, 0.1733], ["Si", 0.3333, 0.0, 0.1733], ["Si", 0.1667, 0.1667, 0.1733], ["Si", 0.3333, 0.5, 0.1733], ["Si", 0.5, 0.8333, 0.1733], ["Si", 0.5, 0.3333, 0.1733], ["Si", 0.6667, 0.6667, 0.1733], ["Si", 0.8333, 0.0, 0.1733], ["Si", 0.6667, 0.1667, 0.1733], ["Si", 0.8333, 0.5, 0.1733], ["Si", 0.0, 0.8333, 0.1733], ["Si", 0.0, 0.3333, 0.1733], ["C", 1.0, 0.5, 0.1876], ["C", 0.1667, 0.8333, 0.1876], ["C", 0.0, 0.0, 0.1876], ["C", 0.1667, 0.3333, 0.1876], ["C", 0.3333, 0.6667, 0.1876], ["C", 0.3333, 0.1667, 0.1876], ["C", 0.5, 0.5, 0.1876], ["C", 0.6667, 0.8333, 0.1876], ["C", 0.5, 1.0, 0.1876], ["C", 0.6667, 0.3333, 0.1876], ["C", 0.8333, 0.6667, 0.1876], ["C", 0.8333, 0.1667, 0.1876], ["Si", 1.0, 0.5, 0.231], ["Si", 0.1667, 0.8333, 0.231], ["Si", 0.0, 0.0, 0.231], ["Si", 0.1667, 0.3333, 0.231], ["Si", 0.3333, 0.6667, 0.231], ["Si", 0.3333, 0.1667, 0.231], ["Si", 0.5, 0.5, 0.231], ["Si", 0.6667, 0.8333, 0.231], ["Si", 0.5, 1.0, 0.231], ["Si", 0.6667, 0.3333, 0.231], ["Si", 0.8333, 0.6667, 0.231], ["Si", 0.8333, 0.1667, 0.231], ["C", 0.1667, 0.6667, 0.2455], ["C", 0.3333, 0.0, 0.2455], ["C", 0.1667, 0.1667, 0.2455], ["C", 0.3333, 0.5, 0.2455], ["C", 0.5, 0.8333, 0.2455], ["C", 0.5, 0.3333, 0.2455], ["C", 0.6667, 0.6667, 0.2455], ["C", 0.8333, 0.0, 0.2455], ["C", 0.6667, 0.1667, 0.2455], ["C", 0.8333, 0.5, 0.2455], ["C", 0.0, 0.8333, 0.2455], ["C", 0.0, 0.3333, 0.2455], ["H", 0.1667, 0.6667, 0.27], ["H", 0.3333, 0.0, 0.27], ["H", 0.1667, 0.1667, 0.27], ["H", 0.3333, 0.5, 0.27], ["H", 0.5, 0.8333, 0.27], ["H", 0.5, 0.3333, 0.27], ["H", 0.6667, 0.6667, 0.27], ["H", 0.8333, 0.0, 0.27], ["H", 0.6667, 0.1667, 0.27], ["H", 0.8333, 0.5, 0.27], ["H", 0.0, 0.8333, 0.27], ["H", 0.0, 0.3333, 0.27], ["O", 0.8053, 0.0567, 0.9055], ["O", 0.2683, 0.6818, 0.8448], ["Hf", 0.4905, 0.641, 0.6957], ["O", 0.3459, 0.1826, 0.9046], ["Mg", 0.9625, 0.4794, 0.7614], ["O", 0.6225, 0.1496, 0.9043], ["O", 0.3242, 0.184, 0.9628], ["O", 0.6312, 0.3438, 0.7349], ["O", 0.4328, 0.8022, 0.7915], ["O", 0.6487, 0.4262, 0.905], ["Mg", 0.1079, 0.8263, 0.7571], ["Hf", 0.301, 0.6373, 0.7575], ["O", 0.602, 0.8707, 0.8516], ["O", 0.0267, 0.9765, 0.9022], ["Hf", 0.8332, 0.2319, 0.8812], ["O", 0.8959, 0.1107, 0.8499], ["O", 0.9357, 0.4061, 0.9079], ["Mg", 0.5762, 0.9753, 0.7577], ["O", 0.5003, 0.5119, 0.6656], ["Hf", 0.2747, 0.8355, 0.8134], ["O", 0.0133, 0.0001, 0.9611], ["O", 0.2974, 0.9701, 0.7778], ["Hf", 0.8787, 0.9463, 0.7707], ["O", 0.5826, 0.1463, 0.7895], ["O", 0.3108, 0.4961, 0.7186], ["O", 0.3064, 0.1461, 0.6663], ["Hf", 0.3498, 0.8747, 0.6983], ["O", 0.1146, 0.4318, 0.7544], ["O", 0.5009, 0.338, 0.8487], ["Hf", 0.6486, 0.5564, 0.8733], ["O", 0.5103, 0.5959, 0.8396], ["Hf", 0.9999, 0.2635, 0.8179], ["Hf", 0.3978, 0.4007, 0.8157], ["O", 0.3705, 0.5049, 0.7775], ["Hf", 0.8416, 0.9286, 0.8787], ["O", 1.0, 0.4932, 0.9624], ["O", 0.1426, 0.8305, 0.9604], ["O", 0.801, 0.7714, 0.8482], ["Hf", 0.5365, 0.6661, 0.9358], ["O", 0.1767, 0.8217, 0.6646], ["Hf", 0.1665, 0.1613, 0.9291], ["O", 0.0143, 0.5123, 0.6661], ["Hf", 0.0691, 0.5951, 0.8703], ["O", 0.4633, 0.5515, 0.8968], ["O", 0.506, 0.4945, 0.9621], ["Hf", 0.0964, 0.4199, 0.701], ["O", 0.8948, 0.3798, 0.7176], ["O", 0.7267, 0.0674, 0.7237], ["O", 0.3081, 0.212, 0.7303], ["Hf", 0.6877, 0.2329, 0.7053], ["O", 0.1622, 0.3206, 0.963], ["O", 0.7381, 0.7417, 0.9071], ["O", 0.2987, 0.2258, 0.7873], ["Mg", 0.6014, 0.767, 0.8104], ["Hf", 0.6372, 0.0135, 0.9358], ["Hf", 0.4829, 0.1709, 0.8742], ["O", 0.6267, 0.6461, 0.726], ["O", 0.3359, 0.6304, 0.96], ["Hf", 0.429, 0.6985, 0.8713], ["O", 0.4868, 0.9962, 0.9639], ["O", 0.8341, 0.1709, 0.6671], ["O", 0.67, 0.3224, 0.6671], ["Mg", 0.823, 0.4706, 0.9348], ["O", 0.1639, 0.3543, 0.6647], ["O", 0.5115, 0.8181, 0.9115], ["Hf", 0.0053, 0.6724, 0.6936], ["O", 0.0676, 0.2117, 0.7148], ["Mg", 0.5039, 0.3161, 0.9388], ["O", 0.6668, 0.3351, 0.963], ["Hf", 0.8315, 0.0131, 0.6947], ["O", 0.8065, 0.1499, 0.9627], ["O", 0.8584, 0.6733, 0.6662], ["O", 0.7332, 0.7177, 0.7854], ["O", 0.8756, 0.3231, 0.7945], ["Hf", 0.7145, 0.3493, 0.8112], ["O", 0.7169, 0.9659, 0.7898], ["O", 0.9815, 0.6714, 0.9031], ["O", 0.6729, 0.8403, 0.6689], ["Hf", 0.2096, 0.3035, 0.7552], ["O", 0.8325, 0.6565, 0.9617], ["Hf", 0.9817, 0.8066, 0.9336], ["O", 0.6614, 0.8433, 0.9627], ["O", 0.4002, 0.0011, 0.8451], ["O", 0.7834, 0.5191, 0.8446], ["O", 0.6852, 0.2132, 0.8484], ["O", 0.0227, 0.1577, 0.7801], ["Mg", 0.6079, 0.0247, 0.8239], ["O", 0.0758, 0.7457, 0.8374], ["O", 0.2037, 0.3564, 0.8281], ["O", 0.2234, 0.6034, 0.8992], ["Hf", 0.8902, 0.7055, 0.8163], ["O", 0.0094, 0.8809, 0.7887], ["O", 0.4972, 0.0008, 0.6669], ["Hf", 0.4374, 0.1762, 0.763], ["O", 0.475, 0.0601, 0.7262], ["O", 0.9976, 0.0105, 0.6661], ["Hf", 0.1281, 0.4551, 0.9325], ["O", 0.9107, 0.6508, 0.7345], ["O", 0.9802, 0.3979, 0.851], ["Hf", 0.7033, 0.5519, 0.7522], ["O", 0.1651, 0.9015, 0.715], ["O", 0.8447, 0.5408, 0.7866], ["O", 0.1737, 0.6524, 0.7152], ["O", 0.4522, 0.7935, 0.7267], ["O", 0.9182, 0.94, 0.7267], ["O", 0.5692, 0.3967, 0.7876], ["Hf", 0.1636, 0.0843, 0.6992], ["O", 0.1141, 0.2894, 0.9072], ["O", 0.3552, 0.6924, 0.6671], ["O", 0.151, 0.68, 0.778]]}, "definitions": "The barrier for holes is the channel's valence edge less the insulator's, and that for electrons is the insulator's conduction edge less the channel's. By our own rule, the glass's valence edge passes over one filled level for every 20 anions, which in oxides usually puts it 0.2 to 0.7 eV under the highest, and with nitrogen can put it further. Its conduction edge passes over up to as many empty levels that are spread over fewer than ten atoms.", "run_times": ["r²SCAN and HSE06 on the channel's crystal (8 atoms): 8 s on 16 vCPUs (Intel Xeon).", "melt, quench and vibrations of the glass with PET-MAD, 6 runs (98 atoms): 1,162 to 2,651 s each on 4 vCPUs (AMD EPYC, Intel Xeon).", "r²SCAN relaxation of the glass in the DFT code, 6 runs (98 atoms): 187 to 298 s each on 16 vCPUs (AMD EPYC).", "levels of the glass in the DFT code, once with HSE06 and twice with dielectric-dependent PBE0, 6 runs (98 atoms): 358 to 426 s each on 16 vCPUs (AMD EPYC).", "melt and quench of the insulator on the channel with PET-MAD, 10 runs (278 atoms): 808 to 1,559 s each on 16 vCPUs (AMD EPYC, Intel Xeon).", "r²SCAN relaxation of the stack in the DFT code, 10 runs (374 atoms): 238 to 761 s each on 16 vCPUs (AMD EPYC, Intel Xeon)."]}